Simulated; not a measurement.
{"defect": "a vacancy of O", "passivant": "F", "place": "1.7 Å into the amorphous SiO₂ from interface 1, amorphous Al₂O₃ under amorphous SiO₂", "stack": "amorphous Al₂O₃ on amorphous SiO₂", "series": ["the passivants of one O vacancy (at O124, a vacancy of O) in a stack of amorphous Al₂O₃ on amorphous SiO₂, by the passivant", "F at the O vacancy of amorphous SiO₂ in a stack of amorphous Al₂O₃ on amorphous SiO₂, by its depth at interface 1, amorphous Al₂O₃ under amorphous SiO₂"], "model": "The clean cell has 235 atoms and is 11.0 × 11.0 Å in the plane. It repeats 11 Å of amorphous Al₂O₃ and 13 Å of amorphous SiO₂, with no vacuum. The periodic stack has 11 Å of amorphous Al₂O₃ and 13 Å of amorphous SiO₂, with two abrupt interfaces and no hydrogen. Both glasses were melted and quenched together, with walls to keep their cations from mixing, on the learned potential NEP89, and then annealed on the learned potential PET-MAD, while a restraint kept the layers from polarising along the normal. This one was chosen from 8 that r²SCAN relaxed, by their energies, gaps, built-in fields and odd coordinations. r²SCAN aged it by keeping whichever of 140 local disturbances lowered it, and relaxed its atoms and its period at a fixed area. It is one model of many possible local structures.", "method": "Plane-wave PAW DFT in our DFT code, with waves that fade out about a cutoff of 510 eV and end at 561, the one k-point (¼, ¼, ¼) and 0.01 eV of Gaussian smearing. The meta-GGA r²SCAN and the screened hybrid HSE06 each relaxed all the atoms, at a fixed lattice. The learned potential PET-MAD, which knows no charge, relaxed 48 starts of the bare defect and 82 with the passivant, and proposed their forms. Rough neutral single points, and then the relaxed states' orbitals, suggested which charges could be stable with the Fermi level between about -0.5 and 7.0 eV on HSE06's scale below. No charge past ±4 was tried, nor past ±2 in a cell that differs from the clean one only by an O atom or an added H. r²SCAN relaxed the likeliest forms, and any that were built by rule, with the charge +2, +1 or 0 when bare and +1, 0 or −1 with the passivant. In each charge that the bare defect or the passivated one held, it also relaxed any new form among the lowest two that another learned potential found from those forms and 32 or more distortions. For the bare and the passivated defect that search had two rounds, whose starts and forms are counted together, repeats included. The second had more and other distortions, and handed up to twice as many forms to r²SCAN. HSE06 relaxed the lowest of them, and further starts. Each charge's lowest state was then solved again with a free spin and a search for lower electronic states. A charge counts only if it stays at the defect, and its periodic images are removed by this study's own solution of Komsa and Pasquarello's model for layered dielectrics. The single points are only of the charges that HSE06 holds. So small a cell can't show a shallow level. A layer's band edges are calculated apart, in the same functional on a k-mesh, and lined up by the potential at its inner atoms. They are the bulk material's, and lack a thin layer's confinement, though a monolayer's are those of the lone sheet. A crystal's have r²SCAN's shift from spin–orbit coupling, which nothing else has, and a glass's lie in the tails of its bands. No energy has vibrations or temperature.", "known_errors": "Against 10 measured activation energies of H₂'s reaction with dangling bonds and of the H's loss, with zero-point terms, HSE06 was 0.35 eV off on average (16% of their size). That missed our marks, but beat predicting no change between like cases. The others' mean misses were: HISS 0.36 eV (17%), r²SCAN 0.39 eV (18%). At the Si and Ge of a channel, its barriers counted from H₂ in the gas were on average 0.33 eV too low (21%), and its energies to free an H atom 0.48 eV too high (18%). Some of the measured barriers count from H₂ dissolved in the oxide, which could move that first error by 0.1 eV (6%) either way. Those are all in Si, SiGe, SiC or SiO₂, and no other material's, passivant's or step's energy was checked. r²SCAN's anharmonic X–H stretches were on average 2.6% from 12 measured ones, some of them on free surfaces. That failed our check, as it did no better between like cases than predicting no change. Against 10 measured levels of dangling bonds at Si and SiC under SiO₂, HSE06 was 0.58 eV off on average (28% of the gap). That failed our check, as it did no better between like cases than predicting no change. On Si its +1/0 levels were on average 0.31 eV too low (28%), and its 0/−1 levels 0.13 eV too high (12%). On SiC those of a C adatom over a second-layer C, which may not be the measured centre, were 2.01 eV too high (62%). Against 46 measured levels of main-group defects in bulk crystals, placed in the middle of such stacks' channels, HSE06 gave a value for 43, and was 0.13 eV off on average (7% of the gap). That missed our marks, but beat predicting no change between like cases. Against 24 measured levels of transition metals placed likewise, HSE06 was 0.18 eV off on average (13% of the gap). That passed our check. Against 9 measured levels in insulators, which are less surely assigned, HSE06 gave a value for 7, and was 0.54 eV off on average (8% of the insulator's calculated gap), mostly too low. That missed our marks, but beat predicting no change between like cases. Against 36 measured valence offsets at insulators, HSE06 was 0.73 eV off on average (36% of their size), mostly too low. That missed our marks, but beat predicting no change between like cases. HSE06's isotropic hyperfine couplings were a median of 22% from 9 measured ones. That missed our marks, but beat predicting no change between like cases. A 4×4 k-mesh moved r²SCAN's formation energies of seven defects by up to 0.03 eV (about 1%) in a stack on Si that is 12 Å wide, and a Si vacancy's by 0.18 eV (about 5%) in one of 11 Å. The search for forms had one round unless the method says two, and it can miss a lower one, above all in a glass. After one round, a harder search put some charge over 0.1 eV lower in r²SCAN in 18 of 70 random defects, by 0.55 eV on average (19% of those formation energies) and up to 1.3. After two, a third round did so in 8 of 50 others, by 0.47 eV on average (23% of those formation energies) and up to 1.0. A state with fewer than two unpaired electrons had our DFT code's light search for lower electronic states, and its standard one lowered none of 180 such states. In 139 defects, VASP's r²SCAN levels on the same structures differed by 0.02 eV on average (0.8% of the first layer's HSE06 gap). In 73 cases drawn at random, a wider search from another seed found a passivated form over 0.1 eV lower in r²SCAN for 21, by up to 3.44 eV (74% of its binding energy). In 69 cases, VASP's r²SCAN binding energy on the same structures differed by 0.03 eV on average (0.5%).", "notes": ["The lone interstitial: In HSE06's charge −1 it brings the new bond Si151–F236. Charge +1 is lower in part of the gap, with holes in a new bond between two of the stack's anions beside the F.", "Bare: The defect may have further levels in its own layer's wider gap, since a charge whose orbital lies in the bands of amorphous Al₂O₃ can't be kept on it here.", "With the passivant: In HSE06 these atoms have left their sites in the clean stack, by up to 1.9 Å: in charge −1, O57. The energies and levels of such a charge include that rearrangement.", "With the passivant: The defect may have further levels in its own layer's wider gap, since a charge whose orbital lies in the bands of amorphous Al₂O₃ can't be kept on it here.", "With the passivant: At a level outside the gap of amorphous Al₂O₃, one of the two charges would in time give its carrier to those bands. It stays at the defect here, since this thin cell's gap is wider or its own atoms hold it.", "Bare: In a separate study of the same states, a cell of twice the area moved HSE06's level +2/+1 by +0.60 eV (11% of the gap). So the levels aren't converged to better than that."], "conventions": "Edges, levels and orbitals count from each functional's own valence edge of amorphous Al₂O₃, where that layer comes nearest to the bare defect, though a lone interstitial inside that layer counts from the edge at its own place. A built-in field makes that edge vary with depth, which moves any energy that changes the charge. A binding energy is what it takes to remove the passivant, and a reaction energy is negative where passivation gives energy off. An energy at an edge or at mid-gap has the Fermi level there in amorphous Al₂O₃, and each defect in its lowest held charge. Atoms keep their numbers in the clean stack, added ones follow those, and z runs across the layers. Each near atom is at its periodic image nearest the defect, so a bond may cross the cell's edge. An IAO charge is an atom's charge in our DFT code's intrinsic atomic orbitals.", "band_edges_eV": {"HSE06": {"amorphous Al₂O₃": {"valence": 0.0, "conduction": 5.44}, "amorphous SiO₂": {"valence": -0.52, "conduction": 6.95}}, "HISS": {"amorphous Al₂O₃": {"valence": 0.0, "conduction": 6.51}, "amorphous SiO₂": {"valence": -0.52, "conduction": 8.02}}, "TASK": {"amorphous Al₂O₃": {"valence": 0.0, "conduction": 6.12}, "amorphous SiO₂": {"valence": -0.54, "conduction": 7.96}}, "r²SCAN": {"amorphous Al₂O₃": {"valence": 0.0, "conduction": 4.37}, "amorphous SiO₂": {"valence": -0.51, "conduction": 5.85}}}, "binding_energy_eV": {"against a free F atom": {"with both in charge +1": {"HSE06": 6.76, "HISS": 6.93, "r²SCAN": 6.92}, "with both in charge 0": {"HSE06": 3.12, "HISS": 3.11, "r²SCAN": 3.47}, "at the valence edge": {"r²SCAN": 4.83}, "at mid-gap": {"HSE06": 6.38, "HISS": 6.5, "r²SCAN": 6.24}, "at the conduction edge": {"HSE06": 5.18, "HISS": 5.6, "r²SCAN": 5.33}}, "against interstitial F, as found at one place 4.7 Å into the amorphous SiO₂": {"at mid-gap, with that as the fluoride ion": {"HSE06": 4.16, "r²SCAN": 3.42}}}, "reaction_energy_at_mid-gap_eV": {"exchanging atoms with F₂ molecules": {"HSE06": -5.6, "HISS": -5.86, "r²SCAN": -5.38}, "from HF, giving off 1/2 H₂": {"HSE06": -2.69, "r²SCAN": -2.57}}, "effect on the gap of amorphous Al₂O₃": {"bare, it has a deep level in the gap; with the passivant, it has a deep level in the gap": ["HSE06", "HISS", "TASK", "r²SCAN"]}, "lowest_held_charges_as_the_Fermi_level_rises_through_that_gap": {"bare": {"HSE06": ["+2", "0"], "HISS": ["+2", "0"], "TASK": ["+2", "0"], "r²SCAN": ["+2", "0"]}, "passivated": {"HSE06": ["+1", "−1"], "HISS": ["+1", "−1"], "TASK": ["+1", "−1"], "r²SCAN": ["+1", "−1"]}}, "charge_transition_levels_eV": {"bare": {"+2/0": {"HSE06": 2.71, "HISS": 3.37, "TASK": 2.07, "r²SCAN": 1.8}, "+1/0, which are never the lowest together in HSE06": {"HSE06": 2.33, "HISS": 3.07, "TASK": 1.77, "r²SCAN": 1.5}}, "passivated": {"+1/0, which are never the lowest together in HSE06": {"HSE06": 5.97, "HISS": 6.89, "TASK": 5.44, "r²SCAN": 4.96}, "+1/−1": {"HSE06": 4.67, "HISS": 5.45, "TASK": 4.21, "r²SCAN": 3.74}, "0/−1, which are never the lowest together in HSE06": {"HSE06": 3.37, "HISS": 4.02, "TASK": 2.97, "r²SCAN": 2.52}}}, "agreement_of_the_functionals": {"spread_of_the_binding_energy_at_mid-gap": "0.26 eV, or 4% of HSE06's binding energy", "all_give_the_reaction_with_the_elements_one_sign": true}, "bare_at_mid-gap_in_HSE06": [{"charge": "0", "net_spin_moment_mu_B": 0, "atoms": [{"atom": "Si156", "bonds_angstrom": {"O55": 1.619, "O54": 1.633, "O166": 1.633, "Si162": 2.315}, "bond_angles_degrees": [99.6, 102.3, 102.7, 106.0, 110.2, 133.6], "iao_charge": 1.37, "iao_charge_in_the_clean_stack": 1.82}, {"atom": "Si162", "bonds_angstrom": {"O57": 1.614, "O80": 1.627, "O224": 1.669, "Si156": 2.315}, "bond_angles_degrees": [93.1, 103.6, 104.9, 105.0, 117.0, 128.0], "iao_charge": 1.41, "iao_charge_in_the_clean_stack": 1.82}], "distances_across_the_defect_angstrom": {"Si156–Si162": 2.31}, "new_bonds_angstrom": {"Si156–Si162": 2.31}, "largest_move_of_a_host_atom_angstrom": {"within 5 Å": 0.41, "beyond": 0.13}, "localised_orbitals": [{"eV": 0.6, "spin": "both", "filling": 1.0, "share_on_the_near_atoms": 0.91, "largest_shares": {"Si156": 0.24, "Si162": 0.22, "O54": 0.1, "O57": 0.09}}], "included_correction_for_periodic_images_eV": 0.0}], "passivated_in_HSE06": [{"charge": "+1", "net_spin_moment_mu_B": 0, "atoms": [{"atom": "F236", "bonds_angstrom": {"Si156": 1.568}, "iao_charge": -0.52}, {"atom": "Si156", "bonds_angstrom": {"F236": 1.568, "O55": 1.596, "O54": 1.609, "O166": 1.611}, "bond_angles_degrees": [102.4, 103.6, 109.2, 111.5, 113.4, 115.5], "iao_charge": 1.89, "iao_charge_in_the_clean_stack": 1.82}, {"atom": "Si162", "bonds_angstrom": {"O57": 1.582, "O224": 1.584, "O80": 1.599, "O128": 1.762}, "bond_angles_degrees": [101.3, 104.3, 106.9, 107.9, 108.6, 125.7], "iao_charge": 1.82, "iao_charge_in_the_clean_stack": 1.82}, {"atom": "Al8", "bonds_angstrom": {"O116": 1.826, "O118": 1.843, "O207": 1.849, "O125": 1.858, "O77": 2.023}, "iao_charge": 1.34, "iao_charge_in_the_clean_stack": 1.31}, {"atom": "O178", "bonds_angstrom": {"Al52": 1.759, "Al4": 1.861, "Al13": 1.883}, "bond_angles_degrees": [82.2, 131.4, 144.8], "iao_charge": -0.91, "iao_charge_in_the_clean_stack": -0.91}, {"atom": "Al47", "bonds_angstrom": {"O179": 1.757, "O129": 1.781, "O200": 1.808, "O205": 1.819}, "bond_angles_degrees": [92.4, 97.1, 103.6, 105.4, 109.8, 143.8], "iao_charge": 1.38, "iao_charge_in_the_clean_stack": 1.35}, {"atom": "O116", "bonds_angstrom": {"Al52": 1.742, "Al8": 1.826, "Al9": 1.927}, "bond_angles_degrees": [100.3, 113.0, 120.7], "iao_charge": -0.89, "iao_charge_in_the_clean_stack": -0.86}], "distances_across_the_defect_angstrom": {"Si156–Si162": 3.93}, "new_bonds_angstrom": {"Al13–O178": 1.88, "O128–Si162": 1.76, "Si156–F236": 1.57}, "broken_bonds_angstrom": {"Al8–O178": 3.11, "Al47–O116": 2.85}, "largest_move_of_a_host_atom_angstrom": {"within 5 Å": 1.19, "beyond": 0.55}, "included_correction_for_periodic_images_eV": 0.08, "near_atoms_angstrom": {"F236": [0.08, 0.02, 0.04], "Si156": [-0.09, -1.39, -0.63], "O166": [-1.69, -1.59, -0.62], "O55": [0.44, -2.59, 0.28], "O54": [0.45, -1.52, -2.14], "O121": [2.59, -0.85, -0.39], "Si162": [-0.02, 2.46, -1.37], "O80": [-0.52, 2.8, 0.11], "O57": [1.37, 1.79, -1.74], "O224": [-1.18, 1.68, -2.11], "O66": [2.42, 0.82, 1.62], "O61": [0.57, -0.26, 3.28], "Si150": [3.37, 0.24, 0.47], "Si131": [-2.06, 2.76, 0.72], "Si147": [1.74, 0.84, 3.07], "O222": [-2.1, 2.04, 2.15], "O171": [-3.07, 2.06, -0.32], "O178": [-2.77, -0.1], "Al11": [2.43, 1.14, -2.91], "Si136": [1.48, -3.79, 0.2], "Al4": [-3.31, 1.44, -1.92], "Al13": [-1.65, 1.13, -3.71], "O118": [3.33, -0.37, -2.84], "O128": [0.09, 3.99, -2.23], "Al52": [-3.17, -1.78, -3.17], "O77": [4.98, -1.62, -1.39], "O207": [-5.12, 0.91, -2.09], "O129": [3.69, -3.06, -3.19], "Al8": [5.16, -0.48, -3.06], "O116": [-4.74, -1.68, -3.9], "O179": [3.07, -1.55, -5.44], "O125": [4.96, 0.1, -4.82], "Al47": [3.96, -2.98, -4.95], "O200": [2.9, -4.38, -5.4], "Al9": [-4.95, -1.11, -5.73], "O205": [5.22, -2.73, -6.24]}}, {"charge": "0", "net_spin_moment_mu_B": 1, "atoms": [{"atom": "F236", "bonds_angstrom": {"Si156": 1.57}, "iao_charge": -0.52}, {"atom": "Si156", "bonds_angstrom": {"F236": 1.57, "O55": 1.597, "O54": 1.607, "O166": 1.611}, "bond_angles_degrees": [104.5, 105.1, 107.2, 107.3, 112.8, 118.8], "iao_charge": 1.89, "iao_charge_in_the_clean_stack": 1.82}, {"atom": "Si162", "bonds_angstrom": {"O57": 1.6, "O80": 1.615, "O224": 1.713, "O128": 2.117}, "bond_angles_degrees": [91.2, 93.6, 104.9, 106.6, 121.8, 141.2], "iao_charge": 1.51, "iao_charge_in_the_clean_stack": 1.82}], "distances_across_the_defect_angstrom": {"Si156–Si162": 3.67}, "new_bonds_angstrom": {"O128–Si162": 2.12, "Si156–F236": 1.57}, "largest_move_of_a_host_atom_angstrom": {"within 5 Å": 1.03, "beyond": 0.32}, "hirshfeld_spins": {"Si162": 0.31, "O224": 0.13, "Al38": 0.1, "O128": 0.1}, "hyperfine_couplings_MHz": [{"atom": "Si162", "isotope": "Si-29", "isotropic": -503.8, "principal_values": [-572.3, -470.9, -468.0]}, {"atom": "O128", "isotope": "O-17", "isotropic": -170.3, "principal_values": [-197.3, -157.1, -156.5]}, {"atom": "O224", "isotope": "O-17", "isotropic": -66.7, "principal_values": [-114.4, -43.5, -42.2]}, {"atom": "O96", "isotope": "O-17", "isotropic": -55.4, "principal_values": [-74.2, -46.1, -46.0]}], "localised_orbitals": [{"eV": 2.95, "spin": "up", "filling": 1.0, "share_on_the_near_atoms": 0.55, "largest_shares": {"Si162": 0.3, "O224": 0.14, "O128": 0.11, "Al38": 0.09}}, {"eV": 5.54, "spin": "down", "filling": 0.0, "share_on_the_near_atoms": 0.39, "largest_shares": {"Si162": 0.21, "O224": 0.09, "Al38": 0.08, "O128": 0.08}}], "included_correction_for_periodic_images_eV": 0.0}, {"charge": "−1", "net_spin_moment_mu_B": 0, "atoms": [{"atom": "F236", "bonds_angstrom": {"Si162": 1.656, "Al11": 2.117}, "bond_angles_degrees": [137.0], "iao_charge": -0.47}, {"atom": "Si156", "bonds_angstrom": {"O55": 1.615, "O54": 1.628, "O166": 1.631, "Si162": 2.328}, "bond_angles_degrees": [99.6, 103.1, 103.3, 106.8, 109.6, 132.0], "iao_charge": 1.39, "iao_charge_in_the_clean_stack": 1.82}, {"atom": "Si162", "bonds_angstrom": {"O80": 1.613, "O224": 1.623, "F236": 1.656, "Si156": 2.328}, "bond_angles_degrees": [99.2, 102.4, 106.4, 107.6, 110.3, 130.0], "iao_charge": 1.44, "iao_charge_in_the_clean_stack": 1.82}, {"atom": "Al30", "bonds_angstrom": {"O177": 1.767, "O175": 1.825, "O57": 1.872, "O60": 1.909, "O96": 1.909}, "iao_charge": 1.31, "iao_charge_in_the_clean_stack": 1.33}, {"atom": "O194", "bonds_angstrom": {"Al13": 1.683, "Al2": 1.693}, "bond_angles_degrees": [150.5], "iao_charge": -0.95, "iao_charge_in_the_clean_stack": -0.9}, {"atom": "Al36", "bonds_angstrom": {"O72": 1.83, "O73": 1.857, "O96": 1.877, "O191": 1.905, "O81": 1.924}, "iao_charge": 1.31, "iao_charge_in_the_clean_stack": 1.32}, {"atom": "O175", "bonds_angstrom": {"Al30": 1.825, "Al25": 1.888, "Al20": 1.975}, "bond_angles_degrees": [112.5, 119.6, 124.5], "iao_charge": -0.87, "iao_charge_in_the_clean_stack": -0.85}, {"atom": "O57", "bonds_angstrom": {"Al11": 1.823, "Al30": 1.872, "Al38": 1.903, "Al13": 2.245}, "bond_angles_degrees": [84.5, 85.6, 98.1, 101.3, 134.8, 137.7], "iao_charge": -0.88, "iao_charge_in_the_clean_stack": -0.91}], "distances_across_the_defect_angstrom": {"Si156–Si162": 2.33}, "new_bonds_angstrom": {"Al11–F236": 2.12, "Al13–O57": 2.24, "Al18–O92": 2.2, "Al30–O57": 1.87, "Al36–O96": 1.88, "Al38–O57": 1.9, "Si156–Si162": 2.33, "Si162–F236": 1.66}, "broken_bonds_angstrom": {"Al30–O194": 2.98, "Al36–O175": 2.5, "O57–Si162": 3.18}, "largest_move_of_a_host_atom_angstrom": {"beyond": 0.44}, "included_correction_for_periodic_images_eV": -0.1}], "higher_forms_with_the_passivant": {"charge +1": {"r²SCAN": [{"eV_higher": 0.86, "net_spin_moment_mu_B": 0, "new_bonds_angstrom": {"Si156–F236": 1.7, "Si162–F236": 1.77}}]}, "charge 0": {"r²SCAN": [{"eV_higher": 0.44, "net_spin_moment_mu_B": 1, "new_bonds_angstrom": {"Si162–F236": 1.63}}, {"eV_higher": 0.55, "net_spin_moment_mu_B": 1, "new_bonds_angstrom": {"Si156–F236": 1.64}}, {"eV_higher": 0.85, "net_spin_moment_mu_B": 1, "new_bonds_angstrom": {"Si162–F236": 1.58}}]}, "charge −1": {"r²SCAN": [{"eV_higher": 0.37, "net_spin_moment_mu_B": 0, "new_bonds_angstrom": {"Al13–O57": 2.06, "Si156–Si162": 2.34, "Si162–F236": 1.66}}, {"eV_higher": 0.68, "net_spin_moment_mu_B": 0, "new_bonds_angstrom": {"Al36–O96": 2.02, "Si156–F236": 1.57}}, {"eV_higher": 1.32, "net_spin_moment_mu_B": 0, "new_bonds_angstrom": {"Si131–F236": 1.78, "Si156–Si162": 2.32}}]}}, "run_times": ["r²SCAN relaxation in our DFT code, 34 runs (234 to 236 atoms): 40 to 576 s each on 16 vCPUs (AMD EPYC, AMD EPYC 9755, AMD EPYC 9R45, Intel Xeon, Intel Xeon 6975P-C, Intel Xeon Platinum 8259CL).", "search of the defect's forms with the learned potential PET-MAD, 6 runs (234 to 236 atoms): 288 to 594 s each on 16 vCPUs (AMD EPYC, Intel Xeon).", "r²SCAN single point with a search for lower states in our DFT code, 6 runs (234 to 236 atoms): 67 to 219 s each on 16 vCPUs (AMD EPYC, AMD EPYC 9755, Intel Xeon).", "r²SCAN rough single points on the proposed forms in our DFT code, 12 runs (234 to 236 atoms): 38 to 254 s each on 16 vCPUs (AMD EPYC, AMD EPYC 9755, Intel Xeon, Intel Xeon 6975P-C, Intel Xeon Platinum 8375C).", "relaxations with a learned potential, and not DFT, 16 runs (234 to 236 atoms): 7 to 18 s each on one shared H100.", "HSE06 relaxation in our DFT code (235 atoms): 16 s on one H200.", "HSE06 single point with a search for lower states in our DFT code (235 atoms): 25 s on one H200.", "HSE06 relaxation in our DFT code, 6 runs (234 to 236 atoms): 198 to 1,827 s each on 16 vCPUs (AMD EPYC, Intel Xeon).", "HSE06 single point with a search for lower states in our DFT code, 6 runs (234 to 236 atoms): 680 to 2,341 s each on 16 vCPUs (AMD EPYC, Intel Xeon).", "HISS single point with a search for lower states in our DFT code, 3 runs (234 atoms): 890 to 1,300 s each on 16 vCPUs (Intel Xeon).", "HISS single point with a search for lower states in our DFT code (235 atoms): 36 s on one H200.", "TASK single point with a search for lower states in our DFT code, 4 runs (234 to 235 atoms): 71 to 234 s each on 16 vCPUs (AMD EPYC, Intel Xeon).", "r²SCAN relaxation in our DFT code, 18 runs (235 atoms): 10 to 19 s each on one H100.", "r²SCAN single point with a search for lower states in our DFT code, 4 runs (235 atoms): 10 to 11 s each on one H100.", "HSE06 relaxation in our DFT code, 3 runs (235 atoms): 12 to 18 s each on one H100.", "HSE06 single point with a search for lower states in our DFT code, 3 runs (235 atoms): 25 to 28 s each on one H100.", "HISS single point with a search for lower states in our DFT code, 3 runs (235 atoms): 38 to 39 s each on one H100.", "TASK single point with a search for lower states in our DFT code, 3 runs (235 atoms): 10 to 11 s each on one H100."]}